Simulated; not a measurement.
{"formula": "BiSbTe3", "space_group": "P2/m", "property": "spin–orbit splittings at the band edges", "method": {"name": "r²SCAN with spin–orbit coupling", "program": "dft", "known_error": "In our tests on 11 semiconductors with no atom heavier than tellurium, r²SCAN's split-off energies were typically 5% under the measured ones (in Carrier and Wei, arXiv:cond-mat/0403409), while its gaps are usually too narrow, and its spin splittings have had only one test against measurement (Sakano et al., arXiv:1205.3005)."}, "notes": ["The bands, and so the gap, were made self-consistent with spin–orbit coupling, with no atom moved.", "The crystal has an inversion, which with time reversal keeps every level twofold, so no band's spins are split.", "Coordinates of k are in the reciprocal axes of the conventional cell.", "The remaining notes are on the crystal's structure and ground state.", "The ground state's two gaps alone don't show whether spin–orbit coupling has inverted the bands.", "Without spin–orbit coupling, the gap in r²SCAN+rVV10 of a compound of Pb, Bi or Po can be far wider than the real one, as it is in PbTe and Bi₂Te₃.", "With spin–orbit coupling a gap in r²SCAN+rVV10 is usually too narrow, unless the bands are inverted, so it needn't be nearer the real one than the gap without."], "caution": "Some of these results are doubtful; see the notes after them.", "values": {"r²SCAN_gap_without_the_coupling_eV": 0.49, "r²SCAN_gap_with_the_coupling_eV": 0.1, "valence_top_at": "near k = (0.09, 0.09, −0.42)", "conduction_bottom_at": "near k = (0, 0, 0.23)", "valence_spin_splitting_meV": 0, "valence_spin_splitting_coefficient_α_eV_Å": 0, "conduction_spin_splitting_meV": 0, "conduction_spin_splitting_coefficient_α_eV_Å": 0}, "structure": {"cell": {"a": 7.521, "b": 4.338, "c": 10.715, "beta": 103.49}, "sites": [["Bi", "2m", 0.3964, 0, 0.1946], ["Sb", "2n", 0.1015, 0.5, 0.8087], ["Te", "1a", 0, 0, 0], ["Te", "1e", 0.5, 0.5, 0], ["Te", "2m", 0.207, 0, 0.6467], ["Te", "2n", 0.2762, 0.5, 0.3593]], "relaxed_in": "r²SCAN+rVV10", "starting_structure": "an ordered model of a disordered alloy, made by putting other elements into a structure from the Materials Project or the Crystallography Open Database and relaxing it with the learned potential PET-OMat"}, "ground_state": {"method": "r²SCAN+rVV10", "program": "dft", "energy_above_hull_meV_per_atom": 0, "magnetic_order": "none"}, "notes_on_the_results": {"notes": ["In so narrow a gap the coupling may have inverted the bands, which this calculation doesn't check.", "Without the coupling, the conduction edge at Γ has three levels within 223 meV. With it, the second pair of levels there lies 744 meV higher than the first, and the third 886 meV higher. The closest fit to one threefold level has a split-off energy of 795 meV. That doesn't count as a value, since the coupling may have carried them past the other edge.", "Without the coupling, the valence edge isn't a threefold level that lies clear of the other bands, so it gets no split-off energy."]}, "run_times": {"this_property": ["r²SCAN single point, 2 runs (10 atoms): 9 s (30 k-points) and 19 s (120 k-points) on 4 vCPUs (AMD EPYC).", "r²SCAN single point with band energies (10 atoms, 72 k-points, bands at 124 k-points): 15 s on 16 vCPUs (AMD EPYC).", "r²SCAN single point with band energies, 2 runs (10 atoms, 72 k-points): 15 s (bands at 11 k-points) and 20 s (bands at 33 k-points) on 4 vCPUs (AMD EPYC).", "r²SCAN+SOC single point with band energies (10 atoms, 48 k-points, with a search for the band edges over many further k-points): 32 s on 16 vCPUs (AMD EPYC).", "Together these used 17 vCPU-minutes."]}}